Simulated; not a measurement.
{"title": "Br* + H* → HBr(g), at the two atoms of one dimer (C–Br and C–H) on otherwise H-covered diamond(001)-2×1", "sort": "recombinative desorption", "process": "epitaxy on diamond from the vapour, or its doping, pretreatment or contamination", "equation": "Br* + H* → HBr(g)", "surface": "H-covered diamond(001)-2×1: rows of dimers, eight to a cell. Each dangling bond bears H, except at the reacting site. The site is the two atoms of one dimer (C and C), of which the first bears Br and the second H. In the equation, * marks a group on the surface.", "series": [{"series": "recombinative desorption, as the crystal changes (reaction: Br* + H* → HBr(g); face: (001)-2×1; cover of the other sites: H; site: the two atoms of one dimer)", "what_changes": "the crystal", "here": "diamond, at the two atoms of one dimer (C–Br and C–H)"}, {"series": "recombinative desorption, as the reaction changes (crystal: diamond; face: (001)-2×1; cover of the other sites: H; site: the two atoms of one dimer)", "what_changes": "the reaction", "here": "Br* + H* → HBr(g), at the two atoms of one dimer (C–Br and C–H)"}, {"series": "recombinative desorption, as the face changes (reaction: Br* + H* → HBr(g); crystal: diamond; cover of the other sites: H)", "what_changes": "the face", "here": "(001)-2×1, at the two atoms of one dimer (C–Br and C–H)"}], "method": {"slab": "The slab has 7 atomic layers, and was built at the bulk's r²SCAN+rVV10 lattice constants. Its lowest two layers are held, as is the underside's ending of H on dimers. The top's reconstruction and cover were chosen, and weren't tested against others. For this record DFT relaxed all but the 48 held atoms of the slab's 144 (C₁₁₂H₃₁Br), in a periodic cell of 10.06 by 10.06 Å at 90° (1.01 nm²) that is 22.5 Å high.", "dft": "Plane-wave PAW DFT in our DFT code, with a cutoff of 510 eV (around which the plane waves fade out), a 2×2 mesh of k-points shifted from Γ by 0.5 and 0.5 of a step, Gaussian smearing of 0.02 eV and a dipole correction. Each gas is one molecule in a box, at the same cutoff. Structures were converged on r²SCAN+rVV10's own forces, to 0.03 eV/Å unless a doubt says otherwise, by our optimiser, in which a learned potential only chooses the next point. Each energy is then a single point with a search for lower electronic states, magnetic ones included. The values in HSE06-D3(BJ), rev-vdW-DF2, RPBE and ωB97M-V are such single points on r²SCAN+rVV10's structures, and not those methods' own minima or saddles. RPBE has no dispersion term, so can put a state that dispersion binds, as it does a large adsorbed molecule, far too high.", "search": "Paths were searched with the potential PET-MAD (PET-MAD-S 1.6, learned from r²SCAN without spin), with D3(BJ) added. From 3 choices of reacting atoms it relaxed 95 poses with the bonds half made, tried to climb from 4 of them to saddles, and drove the bonds from 26 other starts, and found 2 paths, repeats included. 2 of the lowest paths were then tried in DFT. The record gives one that runs downhill from the gas if there is one, and otherwise the lowest, preferring those without side reactions. Each saddle has a negative curvature in DFT, and was followed down on both sides. A lower path, or another reaction altogether, may exist.", "clusters": "A value “on a cluster” is the slab's in ωB97M-V, plus the named method's less ωB97M-V's on C9H13Br, which is cut from each structure around the reacting atoms, with H on its 12 cut bonds. A gas is its own cluster. Those runs are our DFT code's, all-electron and scalar-relativistic, with the functionals in x2c-TZVPPall with added diffuse functions, and with no counterpoise correction. CCSD(T) is on restricted Hartree–Fock orbitals, with a frozen core and frozen natural orbitals, in x2c-TZVPPall, and MP2 adds the step to x2c-QZVPPall with diffuse functions, without extrapolating. Whatever the cluster leaves out, such as most of a molecule's binding by dispersion, stays the hybrid's. As a test of the cut, the change from r²SCAN+rVV10 to ωB97M-V in the reaction energy differs by 0.11 eV between cluster and slab, or 3% of that value.", "zero_point_terms": "They are harmonic, from the vibrations of 8 atoms at and around the reacting bonds, with all the others held. Each is for r²SCAN+rVV10's own states, and needn't suit a method whose value is between others."}, "known_errors": ["This sort of step missed our check against measurements. Against 6 measured barriers to the desorption of H₂ from Si, Ge and diamond, and of HCl and HBr from Ge, with zero-point terms added and the lowest of our mechanisms for each, r²SCAN+rVV10 was off by 0.33 eV on average (15% of their mean size), and too high in 4. On the same structures the error was 0.34 eV (15%) in HSE06-D3(BJ), 0.43 eV (19%) in rev-vdW-DF2, 0.49 eV (21%) in RPBE. Of 8 differences over 0.3 eV between those cases, r²SCAN+rVV10 had the right sign in 8, and was off by 0.63 eV (39%) on average. Most of the references rest on desorption peaks with an assumed prefactor, and are uncertain by about 15%. The largest misses, on diamond, are each for one mechanism. ", "In 94 random steps of this kind, a second search with two to four times the tries found a path more than 0.1 eV lower, or one with no barrier, in 6, where barriers averaged 1.0 eV. Six slower ones hadn't ended, and neither search can find a mechanism that wasn't among its routes.", "On our structures, mostly of non-metals, VASP's single points repeated 133 of r²SCAN+rVV10's barriers to 0.008 eV on average (1% of their mean size), and 159 reaction energies to 0.012 eV (1%). A finer k-mesh moved such values by under 0.01 eV on average (under 1%), and by 0.17 eV at most.", "Energies are electronic ones, extrapolated to no smearing, with no zero-point, thermal or entropy terms and no spin–orbit coupling. They hold for this slab and coverage, and the slab's size wasn't varied for this case."], "doubts": ["Some of these results are doubtful; see the notes after them."], "reacting_bonds": {"site_and_mechanism": "the two groups join and leave", "bonds_to_form": ["Br144–H143"], "bonds_to_break": ["C7–H143"], "pairs_that_the_search_drew_together": ["C6–H143"], "bonds_free_to_break_or_stay": ["C6–Br144"]}, "outcome": "One saddle was found on the path. After that the atoms had to be dragged into the product's bonding, and fell out of it when they were let go, so the path's end is no minimum. The path's end lies 0.20 eV above the saddle, so the whole step needs more than its barrier. The path's largest rise is from the surface before the step to the products apart.", "values": [{"quantity": "barrier, for a part of the step", "definition": "The energy of the saddle less that of the surface before the step. The path itself starts 2.25 eV above the latter, and no barrier between those two was calculated.", "eV": {"r²SCAN+rVV10": 2.88, "CCSD(T) on a cluster": 2.91, "HSE06-D3(BJ)": 2.98, "rev-vdW-DF2": 2.7, "RPBE": 2.29, "ωB97M-V": 3.03}, "agreement": "The slab's 4 methods with dispersion span 0.33 eV, or 11% of r²SCAN+rVV10's value.", "zero_point_term_to_add_eV": {"r²SCAN+rVV10": -0.17}}, {"quantity": "largest rise", "definition": "Each method's own largest rise from one state to a later one, between the reactants and the products, among the states that it calculated. In r²SCAN+rVV10 it's from the surface before the step to the products apart.", "eV": {"r²SCAN+rVV10": 3.28, "CCSD(T) on a cluster": 3.22, "HSE06-D3(BJ)": 3.4, "rev-vdW-DF2": 3.06, "RPBE": 2.41, "ωB97M-V": 3.36}, "agreement": "The slab's 4 methods with dispersion span 0.34 eV, or 10% of r²SCAN+rVV10's value.", "zero_point_term_to_add_eV": {"r²SCAN+rVV10": -0.19}}, {"quantity": "reaction energy", "definition": "The energy of the products apart less that of the surface before the step. It's negative where the step releases energy. The surface after is the lowest of 2 relaxed forms.", "eV": {"r²SCAN+rVV10": 3.28, "CCSD(T) on a cluster": 3.22, "HSE06-D3(BJ)": 3.4, "rev-vdW-DF2": 3.06, "RPBE": 2.41, "ωB97M-V": 3.36}, "agreement": "The slab's 4 methods with dispersion agree on the sign, and span 0.34 eV, or 10% of r²SCAN+rVV10's value. RPBE, without dispersion, has the same sign as r²SCAN+rVV10.", "zero_point_term_to_add_eV": {"r²SCAN+rVV10": -0.19}}], "notes": ["Where two minima follow each other on the path, the saddle between them wasn't located. They can differ in conformation or in bonding.", "No rate is given, since the barrier or the vibrations that were calculated don't support one."], "states": {"about": "All of these are r²SCAN+rVV10's, unless a key names another method. An atom's number is its place in the cell, and a bonded neighbour is any atom within about 1.3 times the sum of the covalent radii, which at a saddle can be a mere contact. Energies count from the surface before the step, with any arriving gas far away. An imaginary wavenumber is from DFT's curvature along a direction that the optimiser's model gave, so its size is a lower limit. Stiff vibrations are the harmonic ones above 1300 cm⁻¹, of the atoms around the reacting bonds alone. A slab's gap and edges are those of the whole thin slab at its k-points, surface states and underside included, so they aren't the material's own. Those points omit Γ, so they can overstate even the slab's gap, and serve only to compare states. Where a molecule has no bound empty level, its LUMO is a state of its box. The dipole is the whole cell's, and is positive where its positive end is on top.", "in_order": [{"state": "the surface before the step", "is": "a minimum", "energy_eV": 0.0, "lengths_Å": {"Br144–H143": 2.79, "C7–H143": 1.09, "C6–H143": 2.27, "C6–Br144": 2.0}, "stiff_vibrations_per_cm": [3065], "bonded_neighbours_Å": {"C6": "C22 1.55, C26 1.55, C7 1.62, Br144 2.00", "C7": "H143 1.09, C27 1.54, C23 1.54, C6 1.62", "H143": "C7 1.09", "Br144": "C6 2.00"}, "bader_charges_e": {"C6": -0.02, "C7": 0.03, "H143": 0.0, "Br144": -0.22}, "gap_eV": {"r²SCAN+rVV10": 4.08, "HSE06-D3(BJ)": 4.87}, "band_edges_from_the_vacuum_eV": {"r²SCAN+rVV10": {"highest_filled": -5.14, "lowest_empty": -1.06}, "HSE06-D3(BJ)": {"highest_filled": -5.61, "lowest_empty": -0.73}}, "dipole_e_Å": -0.16}, {"state": "the path's start", "is": "a minimum", "energy_eV": 2.25, "lengths_Å": {"Br144–H143": 2.12, "C7–H143": 1.14, "C6–H143": 2.26, "C6–Br144": 4.2}}, {"state": "the saddle", "is": "a saddle", "energy_eV": 2.88, "lengths_Å": {"Br144–H143": 1.46, "C7–H143": 2.21, "C6–H143": 2.2, "C6–Br144": 3.62}, "angles_deg": {"C7–H143–Br144": 162, "C6–Br144–H143": 11}, "imaginary_wavenumber_per_cm": 23, "stiff_vibrations_per_cm": [1379, 2107], "bonded_neighbours_Å": {"C6": "C7 1.39, C26 1.52, C22 1.52", "C7": "C6 1.39, C27 1.52, C23 1.52", "H143": "Br144 1.46", "Br144": "H143 1.46"}, "bader_charges_e": {"C6": -0.1, "C7": -0.1, "H143": 0.19, "Br144": -0.29}, "gap_eV": {"r²SCAN+rVV10": 2.55, "HSE06-D3(BJ)": 3.46}, "dipole_e_Å": -0.44}, {"state": "intermediate 1", "is": "a minimum", "energy_eV": 2.25, "lengths_Å": {"Br144–H143": 2.12, "C7–H143": 2.27, "C6–H143": 1.14, "C6–Br144": 3.26}}, {"state": "the path's end", "is": "no minimum, but the point to which the atoms were dragged", "energy_eV": 3.09, "lengths_Å": {"Br144–H143": 1.43, "C7–H143": 3.71, "C6–H143": 3.16, "C6–Br144": 4.59}}, {"state": "the surface after the step", "is": "a minimum", "stiff_vibrations_per_cm": [1385], "bonded_neighbours_Å": {"C6": "C7 1.39, C26 1.52, C22 1.52", "C7": "C6 1.39, C23 1.52, C27 1.52"}, "bader_charges_e": {"C6": -0.1, "C7": -0.1}, "gap_eV": {"r²SCAN+rVV10": 2.7, "HSE06-D3(BJ)": 3.6}, "band_edges_from_the_vacuum_eV": {"r²SCAN+rVV10": {"highest_filled": -4.63, "lowest_empty": -1.93}, "HSE06-D3(BJ)": {"highest_filled": -5.03, "lowest_empty": -1.43}}, "dipole_e_Å": -0.06}, {"state": "the leaving gas", "is": "a molecule of HBr", "lengths_Å": {"Br144–H143": 1.42}, "stiff_vibrations_per_cm": [2638], "bonded_neighbours_Å": {"H143": "Br144 1.42", "Br144": "H143 1.42"}, "bader_charges_e": {"H143": 0.13, "Br144": -0.13}, "homo_lumo_gap_eV": {"r²SCAN+rVV10": 6.8, "HSE06-D3(BJ)": 7.32}}]}, "structures": {"about": "Positions in Å of the reacting groups and the atoms that hold them, with the vacuum along +z. The slab is periodic in its plane, so two bonded atoms may be printed a cell apart. The minima and saddles are r²SCAN+rVV10's.", "the path's start": "C6 4.31 3.77 11.97; C7 5.80 3.77 12.16; C22 3.83 2.50 11.40; C23 6.20 2.49 11.38; C26 3.83 5.05 11.40; C27 6.21 5.05 11.39; H143 6.19 3.75 13.23; Br144 7.05 3.37 15.14", "the saddle": "C6 4.34 3.77 12.04; C7 5.73 3.77 12.04; C22 3.86 2.49 11.40; C23 6.20 2.49 11.40; C26 3.86 5.06 11.40; C27 6.20 5.06 11.40; H143 5.02 3.77 14.13; Br144 5.01 3.78 15.60", "the surface after the step": "C6 4.34 3.77 12.05; C7 5.72 3.77 12.05; C22 3.86 2.49 11.40; C23 6.20 2.49 11.40; C26 3.86 5.06 11.40; C27 6.20 5.06 11.40"}, "notes_on_the_results": {"doubts": ["As relaxed, the path's start differs from the surface as it was built and described: it has lost 1 C–Br bond.", "The path's start lies 2.25 eV above the surface before the step. No path up to it was converged, so a higher saddle may lie there.", "Another proposed path, which might be lower, came to nothing in DFT. It reacted in another way first.", "At the saddle none of the step's own bonds is clearly forming or breaking: each is either well beyond a bond's length or little changed by the unstable mode, in which H143 moves most. So it's either a very loose saddle or that of another motion on the way, such as a group's turning. Values that rest on it are this path's, and a better path may lie lower."]}, "run_times": ["relaxations with the learned potential PET-MAD and D3(BJ) (144 atoms): 81 s on 8 vCPUs (Intel Xeon).", "search for the step's paths with the learned potential PET-MAD and D3(BJ) (144 atoms): 6,052 s on 16 vCPUs (AMD EPYC).", "r²SCAN+rVV10 relaxation in our DFT code, with the learned potential PET-MAD choosing the steps, 3 runs (142 to 144 atoms): 32 to 156 s each on 16 vCPUs (AMD EPYC, Intel Xeon).", "r²SCAN+rVV10 single point in our DFT code, with a search for lower electronic states, 8 runs (142 to 144 atoms): 93 to 647 s each on 16 vCPUs (AMD EPYC, Intel Xeon, Intel Xeon 6975P-C).", "r²SCAN+rVV10 search for saddles and their ends in our DFT code, with the learned potential PET-MAD choosing the steps (144 atoms): 14,346 s on 16 vCPUs (Intel Xeon).", "r²SCAN+rVV10 relaxation of a molecule in our DFT code, with the learned potential PET-MAD choosing the steps (2 atoms): 16 s on 8 vCPUs (Intel Xeon).", "r²SCAN+rVV10 single point of a molecule in our DFT code, with a search for lower electronic states (2 atoms): 18 s on 8 vCPUs (Intel Xeon).", "rev-vdW-DF2 single point of a molecule in our DFT code, with a search for lower electronic states (2 atoms): 16 s on 8 vCPUs (Intel Xeon).", "RPBE single point of a molecule in our DFT code, with a search for lower electronic states (2 atoms): 8 s on 8 vCPUs (Intel Xeon).", "HSE06-D3(BJ) single point of a molecule in our DFT code, with a search for lower electronic states (2 atoms): 77 s on 8 vCPUs (Intel Xeon).", "ωB97M-V single point of a molecule in our DFT code, with a search for lower electronic states (2 atoms): 38 s on 8 vCPUs (Intel Xeon).", "rev-vdW-DF2 single point in our DFT code, with a search for lower electronic states (144 atoms): 138 s on 16 vCPUs (Intel Xeon).", "RPBE single point in our DFT code, with a search for lower electronic states (144 atoms): 76 s on 16 vCPUs (Intel Xeon).", "HSE06-D3(BJ) single point in our DFT code, with a search for lower electronic states (144 atoms): 542 s on 16 vCPUs (Intel Xeon).", "ωB97M-V single point in our DFT code, with a search for lower electronic states (144 atoms): 1,023 s on 16 vCPUs (AMD EPYC).", "rev-vdW-DF2 single points on 2 structures in our DFT code, with a search for lower electronic states (144 atoms): 150 s on 16 vCPUs (AMD EPYC).", "RPBE single points on 2 structures in our DFT code, with a search for lower electronic states (144 atoms): 324 s on 16 vCPUs (Intel Xeon).", "HSE06-D3(BJ) single points on 2 structures in our DFT code, with a search for lower electronic states (144 atoms): 771 s on 16 vCPUs (AMD EPYC).", "ωB97M-V single points on 2 structures in our DFT code, with a search for lower electronic states (144 atoms): 2,214 s on 16 vCPUs (AMD EPYC).", "r²SCAN+rVV10 force constants by finite differences in our DFT code, 3 runs (142 to 144 atoms): 364 to 908 s each on 16 vCPUs (AMD EPYC 9755, Intel Xeon).", "r²SCAN+rVV10 force constants by finite differences in our DFT code (2 atoms): 33 s on 8 vCPUs (Intel Xeon).", "single points of a molecule or a capped cluster in HSE06-D3(BJ), ωB97M-V, r²SCAN+rVV10, in a triple-zeta basis, in our DFT code, 4 runs (2 to 23 atoms): 6 to 27 s each on 8 vCPUs (AMD EPYC, Intel Xeon).", "CCSD(T) of a molecule or a capped cluster in a triple-zeta basis, with MP2 in a quadruple-zeta one, in our DFT code, 2 runs (23 atoms): 74 to 92 s each on 32 vCPUs (AMD EPYC).", "CCSD(T) of a molecule or a capped cluster in a triple-zeta basis, with MP2 in a quadruple-zeta one, in our DFT code (21 atoms): 123 s on 16 vCPUs (AMD EPYC).", "CCSD(T) of a molecule or a capped cluster in a triple-zeta basis, with MP2 in a quadruple-zeta one, in our DFT code (2 atoms): 6 s on 8 vCPUs (Intel Xeon)."]}